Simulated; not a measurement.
{"formula": "Co2RuIr2", "space_group": "P-3m1", "property": "plasma frequency and Fermi velocity", "method": {"name": "r²SCAN", "program": "The DFT code and BoltzTraP2 26.3.1", "known_error": "In our tests on 28 metals, its plasma frequencies missed the measured ones by 13% in the median and were mostly too high, most of all in the magnets Fe and FeSn, at 1.7 and 2.6 times the measured."}, "notes": ["BoltzTraP2 interpolated the bands from 1446 irreducible k-points. The sums over the Fermi surface are at 300 K, without spin–orbit coupling. The plasma frequency is Drude's, unscreened. All electrons are taken to have one mean free path λ, which isn't calculated. Correlations that make electrons heavier are left out.", "These are the figures of the magnetic order that is given, and can change much with that order.", "The remaining notes are on the crystal's structure and ground state.", "r²SCAN puts the magnetic metals Cr, Fe and Co too low in energy beside many of their compounds, so one that has been made can seem unstable, most of all where that element is among its competing phases.", "r²SCAN can give a metal moments that are too large, or that the real one lacks, and can choose the wrong order."], "caution": "The crystal's structure or ground state is in some doubt; see the notes after the results.", "values": {"plasma_frequency_eV": 6.23, "rms_fermi_velocity_1e5_m_per_s": 4.85, "resistivity_times_mean_free_path_1e-16_ohm_m2": 6.68, "lowest_plasma_frequency_eV": 3.23, "highest_plasma_frequency_eV": 7.28, "resistivity_times_mean_free_path_along_best_axis_1e-16_ohm_m2": 5.01, "resistivity_times_mean_free_path_along_worst_axis_1e-16_ohm_m2": 20.3}, "structure": {"cell": {"a": 2.661, "c": 10.542}, "sites": [["Co", "2d", "1/3", "2/3", 0.4113], ["Ru", "1a", 0, 0, 0], ["Ir", "2d", "1/3", "2/3", 0.7913]], "relaxed_in": "r²SCAN", "starting_structure": "a calculated one from the Alexandria database"}, "ground_state": {"method": "r²SCAN", "program": "dft", "energy_above_hull_meV_per_atom": 62, "magnetic_order": "antiferromagnetic", "kind_of_order_is_decided_in_this_method": false}, "notes_on_the_results": {"notes": ["The plasma frequency is 7.28 eV in the ab plane and 3.23 along c, with a root mean square of 6.23. On their own k-mesh, these sums have 0.82 states per eV and atom at the Fermi level.", "The resistivity times λ is 5.01 × 10⁻¹⁶ Ω m² in the ab plane and 20.3 along c, with a harmonic mean of 6.68.", "The remaining notes are on the crystal's structure and ground state.", "The magnetic order is undecided, since the lowest states are too close to rank with confidence."]}, "run_times": {"this_property": ["r²SCAN single point with band energies, 11 runs (10 atoms, 900 k-points, spin-polarised): from 20 s (bands at 90 k-points) to 39 s (bands at 320 k-points) on 16 vCPUs (AMD EPYC), summing to 5.8 min.", "BoltzTraP2, band interpolation and Boltzmann transport, 4 runs (10 atoms, 38 bands): from 13 s (90 irreducible k-points) to 30 s (1,446 irreducible k-points) on 4 vCPUs (AMD EPYC), summing to 90 s.", "Together these used 99 vCPU-minutes."]}}